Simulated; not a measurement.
{"formula": "La5PdIn2", "space_group": "Pbam", "property": "plasma frequency and Fermi velocity", "method": {"name": "r²SCAN", "program": "The DFT code and BoltzTraP2 26.3.1", "known_error": "In our tests on 28 metals, its plasma frequencies missed the measured ones by 13% in the median and were mostly too high, most of all in the magnets Fe and FeSn, at 1.7 and 2.6 times the measured."}, "notes": ["BoltzTraP2 interpolated the bands from 496 irreducible k-points. The sums over the Fermi surface are at 300 K, without spin–orbit coupling. The plasma frequency is Drude's, unscreened. All electrons are taken to have one mean free path λ, which isn't calculated. Correlations that make electrons heavier are left out."], "structure": {"cell": {"a": 7.528, "b": 13.227, "c": 5.138}, "sites": [["La", "2a", 0, 0, 0], ["La", "4g", 0.1209, 0.2904, 0], ["La", "4h", 0.1778, 0.5808, 0.5], ["Pd", "2c", 0, 0.5, 0], ["In", "4h", 0.1042, 0.8402, 0.5]], "relaxed_in": "r²SCAN", "starting_structure": "a calculated one from the Alexandria database"}, "values": {"plasma_frequency_eV": 1.9, "rms_fermi_velocity_1e5_m_per_s": 2.16, "resistivity_times_mean_free_path_1e-16_ohm_m2": 32.0, "lowest_plasma_frequency_eV": 1.82, "highest_plasma_frequency_eV": 1.99, "resistivity_times_mean_free_path_along_best_axis_1e-16_ohm_m2": 30.7, "resistivity_times_mean_free_path_along_worst_axis_1e-16_ohm_m2": 34.7}, "ground_state": {"method": "r²SCAN", "program": "dft", "energy_above_hull_meV_per_atom": 31, "magnetic_order": "none"}, "notes_on_the_results": {"notes": ["The plasma frequency is 1.99 eV along a, 1.88 along c and 1.82 along b, with a root mean square of 1.90. On their own k-mesh, these sums have 0.94 states per eV and atom at the Fermi level.", "The resistivity times λ is 30.7 × 10⁻¹⁶ Ω m² along c, 30.9 along a and 34.7 along b, with a harmonic mean of 32.0."]}, "run_times": {"this_property": ["r²SCAN single point with band energies, 7 runs (16 atoms, 108 k-points): from 24 s (bands at 36 k-points) to 76 s (bands at 496 k-points) on 16 vCPUs (AMD EPYC), summing to 6.5 min.", "BoltzTraP2, band interpolation and Boltzmann transport, 4 runs (16 atoms, 14 bands): from 3 s (36 irreducible k-points) to 5 s (496 irreducible k-points) on 4 vCPUs (AMD EPYC), summing to 14 s.", "Together these used 1.8 vCPU-hours."]}}